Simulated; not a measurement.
{"formula": "NaInNpCl6", "space_group": "P-31c", "property": "relaxed structure and formation energy", "method": {"name": "r²SCAN+U (U = 1 eV on Np)", "program": "dft", "known_error": "On 18 oxides and halides of Np and Pu in our tests, each left out of the fit of its elements' energies, it missed measured formation enthalpies by 0.04 eV per atom on average, but, partly against estimated enthalpies, it put some halides 0.05 to 0.27 too low."}, "notes": ["A learned potential took the relaxation's first steps, and DFT finished it. No distortion of lower symmetry was looked for, except any that an order of spins or orbitals brings, so the crystal may be unstable against one.", "The values with spin–orbit coupling rest on a further run, with no atom moved and the spins started along c. All the others leave it out.", "The hull is built from a list of measured and predicted phases of these elements, in the same method. Most of those were relaxed by a learned potential and then loosely by DFT, which in a few left the potential's cell as it was.", "The energies of the metals with a U, and of O₂, F₂ and Cl₂, each have a shift that is fitted to measured formation enthalpies.", "In our tests on halides, partly against estimated enthalpies, the method favoured trivalent Np too much, by up to 0.25 eV per atom, which bears on the energy above the hull.", "The formation energy is relative to bcc Na, tetragonal In, Np's fitted energy and Cl₂'s fitted energy.", "Our list of phases has no other structure of this formula, so none was compared.", "The moments on neptunium are the spins alone, without the orbital moment, which opposes the spin and is usually as large or larger. The real moments on neptunium, and their order, may be quite different, or they may vanish.", "Neptunium has no stable isotope, so this crystal is radioactive.", "The formation energy isn't corrected for spin–orbit coupling.", "In our tests on NpO₂ and PuO₂, the gap in r²SCAN+U was 0.9 to 1.4 eV too narrow (against the measured gaps in McCleskey et al., J. Appl. Phys. 113, 013515, 2013).", "r²SCAN+U can choose the wrong magnetic order, or give one to a crystal that really has none."], "caution": "Some of these results are doubtful; see the notes after them.", "structure": {"cell": {"a": 7.087, "c": 13.314}, "sites": [["Na", "2c", "1/3", "2/3", 0.25], ["In", "2b", 0, 0, 0], ["Np", "2d", "2/3", "1/3", 0.25], ["Cl", "12i", 0.0195, 0.3737, 0.6375]], "relaxed_in": "r²SCAN+U (U = 1 eV on Np)", "before_relaxation": {"source": "a calculated one from the Alexandria database", "space_group": "P-31c", "cell": {"a": 7.169, "c": 13.475}, "sites": [["Na", "2c", "1/3", "2/3", 0.25], ["In", "2b", 0, 0, 0], ["Np", "2d", "2/3", "1/3", 0.25], ["Cl", "12i", 0.0242, 0.3752, 0.6389]]}}, "values": {"formation_energy_eV_per_atom": -1.859, "energy_above_hull_meV_per_atom": 120, "band_gap_eV": 1.45, "gap_is_direct": false, "least_direct_gap_eV": 1.6, "density_g_per_cm3": 3.37, "volume_Å3_per_atom": 32.17, "magnetic_order": "ferromagnetic", "kind_of_order_is_decided_in_this_method": false, "net_moment_μB_per_formula_unit": 3.0, "band_gap_with_spin_orbit_eV": 1.4, "dimensions_of_bonding": 3, "is_polar": false, "nearest_neighbours_Å": {"Np–Cl": 2.62, "Na–Cl": 2.8, "In–Cl": 3.16}, "neighbours": {"Na": "6 Cl at 2.80 Å [NaCl₆ octahedron, angles 79 to 94°]", "In": "6 Cl at 3.16 Å [InCl₆ octahedron]", "Np": "6 Cl at 2.62 Å [NpCl₆ octahedron, angles 86 to 93°]", "Cl": "1 Np at 2.62 Å, 1 Na at 2.80 Å and 1 In at 3.16 Å"}, "lowest_mixture_of_other_formulas": [{"formula": "NpCl3", "space_group": "P6_3/m", "share_of_atoms": 0.444, "formation_energy_eV_per_atom": -2.461, "structure_is_from": "the Materials Project"}, {"formula": "Na3InCl6", "space_group": "P-31c", "share_of_atoms": 0.37, "formation_energy_eV_per_atom": -1.815, "structure_is_from": "the Materials Project"}, {"formula": "In2Cl3", "space_group": "P2_12_12_1", "share_of_atoms": 0.185, "formation_energy_eV_per_atom": -1.146, "structure_is_by_analogy": true}], "energy_above_that_mixture_meV_per_atom": 120}, "notes_on_the_results": {"notes": ["Through its 6 Cl, Na shares edges with 3 Np, and corners with 6 In. Through its 6 Cl, In shares corners with 6 Na and 6 Np. Through its 6 Cl, Np shares edges with 3 Na, and corners with 6 In.", "The magnetic order is undecided, since the lowest states are too close to rank with confidence. The spins lie 7.1 Å or more apart and hardly couple, so they would be paramagnetic at all but the lowest temperatures.", "Occupations of the f shells' natural orbitals, out of 1 for each spin, with U = 1 eV on Np: Np, majority 1.00 × 3, 0.16, 0.15 × 2, 0.00 and minority 0.10, 0.09 × 2, 0.03 × 3, 0.00. These 5f orbitals are found without spin–orbit coupling, which would mix them, so the real states are combinations of them.", "The electrons with a U may settle in several states, and this is the lowest that a search found in this cell.", "The band gap runs from the top of the valence bands at Γ in the minority spin to the bottom of the conduction bands at a point near k = (0.33, 0.33, 0.42) in the other. The least direct gap within one spin lies at Γ. Here k is in the reciprocal axes of the conventional cell."]}, "run_times": {"relaxation_and_ground_state": ["The learned potential PET-OMat, first guess at the structure, which DFT may not use (18 atoms): 12 s on 4 vCPUs (Intel Xeon).", "r²SCAN+U single point, 9 runs (18 atoms): from 13 s (12 k-points, light settings) to 42 s (32 k-points, spin-polarised) on 4 vCPUs (AMD EPYC), summing to 3.8 min.", "r²SCAN+U single point, 4 runs (36 atoms, spin-polarised, light settings): from 13 s (6 k-points) to 61 s (16 k-points) on 16 vCPUs, summing to 1.9 min.", "r²SCAN+U search for the lowest filling of the orbitals, 2 runs (18 atoms, 2×2×2 k-mesh, spin-polarised, light settings): 17 to 22 s each on 4 vCPUs (AMD EPYC).", "r²SCAN+U relaxation, 3 runs (18 atoms, spin-polarised): from 37 s (75 k-points, 2 steps) to 59 s (32 k-points, 9 steps) on 16 vCPUs (AMD EPYC), summing to 2.3 min.", "r²SCAN+U single point with band energies, 3 runs (18 atoms, spin-polarised): from 27 s (75 k-points, bands at 16 k-points) to 47 s (75 k-points, bands at 25 k-points) on 16 vCPUs (Intel Xeon), summing to 1.7 min.", "r²SCAN+U+SOC single point with band energies (18 atoms, 12 k-points, bands at 9 k-points): 70 s on 16 vCPUs (AMD EPYC).", "Together these used 2.2 vCPU-hours."]}}